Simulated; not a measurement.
{"material": "rutile TiO₂ with 1 Be for Ti and 2 Ta for Ti in 16 formula units, in the lowest arrangement found, stress-free", "wanted": "its energy against competing phases", "series": ["rutile TiO₂ with 1 Be for Ti in 16 formula units, made neutral, in the lowest arrangement found, stress-free: what makes it neutral changes", "rutile TiO₂ with 1 M for Ti and 2 Ta for Ti in 16 formula units, in the lowest arrangement found, stress-free: M changes", "rutile TiO₂ with 1 Be for Ti and 2 M for Ti in 16 formula units, in the lowest arrangement found, stress-free: M changes", "rutile TiO₂ with n times 1 Be for Ti and 2 Ta for Ti, in the lowest arrangement found, stress-free: the share changes"], "method": "Plane-wave PAW DFT in VASP 6.6.1 (a patched build, r10), at 0 K and without spin, in a neutral periodic cell, Ti₁₃BeTa₂O₃₂. It has a cutoff of 600 eV, mostly the GW potentials, a correction for Pulay stress, and 8 k-points, moved a quarter of a step off Γ. The learned potential PET-MAD relaxed all 27 distinct arrangements of the added and missing atoms. It then searched for distortions from 201 shaken starts, and PBEsol relaxed its lowest 2 minima and went on from the lowest. The arrangements had two searches, of which the second and longer favoured symmetric ones, and replaced the first only if PBEsol put it 3 meV per formula unit lower. Each functional relaxed the atoms and the lattice itself, and went on downhill wherever a vibration at Γ was unstable, alone or with a strain, whose stiffness was taken from the learned potential. So only distortions with this cell's period were tried. Each other phase has its own search and relaxations, in a cell and on a k-mesh of its own. The α-PbO₂-type cell had no test of its vibrations in DFT. HSE06's energies are for the r²SCAN+rVV10 structures, as PBEsol's on a fine k-mesh plus the hybrid's change from it on a coarse one.", "definitions": "A formula unit is that of the undoped host, TiO₂, with its share of any added or missing atoms. Energies have no zero-point or thermal part, and no surfaces. A cell's framework is the bonds of the cations on Ti's sites, up to 1.3 times each one's mean length. The cell counts as its phase while it keeps most of the ideal framework's bonds, gains few others, and keeps roughly its shape, so it may be tilted, distorted, or rebuilt around a dopant. Coordinations are Hoppe's effective ones.", "known_errors": ["Against measurements, where the first method is judged by marks that were set beforehand.", "The enthalpy from undoped rutile to anatase, brookite and α-PbO₂-type TiO₂, in r²SCAN+rVV10, PBEsol, the LDA and HSE06: 3 changes are off by 169%, 287%, 240% and 305% of their mean size (mark 50%); the sign is right in 0, 0, 0 and 0 of 3 (mark 100%). That misses.", "Every method here puts undoped anatase, brookite and α-PbO₂-type TiO₂ below rutile, though all three are measured to lie above it.", "In four cases, finer k-meshes moved these energies by up to 1.5 meV per formula unit (6% of that difference), and HSE06's by up to 4 meV (1% of that one).", "A doped cell is one arrangement, and not an average over them. So the arrangement, and the cell's shape, can decide the sign of a change, and of a trend with the share.", "The learned potential slightly favours polar forms. Of the first 135 cells that were searched again from another seed, two ended lower, by 1 and 4 meV per formula unit. "], "doubts": ["Some of these results are doubtful; see the notes after them."], "the anatase phase's energy over the rutile one's, in meV per formula unit": {"r²SCAN+rVV10": 36.6, "PBEsol": -13.8, "LDA": 11.7, "HSE06": -43.3, "methods_agree_on_the_sign": "no"}, "the α-PbO₂-type phase's energy over the rutile one's, in meV per formula unit": {"r²SCAN+rVV10": -9.7, "PBEsol": -3.3, "LDA": -12.9, "HSE06": 12.8, "methods_agree_on_the_sign": "no"}, "changes": {"from": "rutile TiO₂, stress-free", "the anatase phase's energy over the rutile one's, in meV per formula unit": {"r²SCAN+rVV10": 40.9, "PBEsol": 49.0, "LDA": 46.3, "HSE06": 48.0, "methods_agree_on_the_sign": "yes"}, "the α-PbO₂-type phase's energy over the rutile one's, in meV per formula unit": {"r²SCAN+rVV10": 16.9, "PBEsol": 19.1, "LDA": 15.6, "HSE06": 19.0, "methods_agree_on_the_sign": "yes"}}, "each_phase_in_r²SCAN+rVV10": {"rutile": {"space_group": "Cm", "a_b_c_A": [4.597, 4.654, 2.95], "volume_per_formula_unit_A3": 31.56, "mean_bond_A_and_coordination": {"Be": [1.635, 3.9], "Ti": [1.95, 5.8], "Ta": [1.963, 5.6]}, "framework's_bonds": {"ideal": 96, "lost": 3, "new": 1}, "largest_shift_from_an_ideal_site_A": 1.61, "HSE06_gap_eV": 3.55}, "anatase": {"space_group": "P1", "a_b_c_A": [3.797, 3.797, 9.518], "volume_per_formula_unit_A3": 34.31, "mean_bond_A_and_coordination": {"Ta": [1.96, 5.7], "Ti": [1.946, 5.9], "Be": [1.56, 3.0]}, "framework's_bonds": {"ideal": 96, "lost": 3, "new": 0}, "largest_shift_from_an_ideal_site_A": 0.88, "HSE06_gap_eV": 3.71}, "α-PbO₂-type": {"space_group": "P1", "a_b_c_A": [4.558, 5.533, 4.895], "volume_per_formula_unit_A3": 30.86, "mean_bond_A_and_coordination": {"Ti": [1.937, 5.4], "Be": [1.651, 3.7], "Ta": [1.968, 5.7]}, "framework's_bonds": {"ideal": 96, "lost": 3, "new": 1}, "largest_shift_from_an_ideal_site_A": 1.25, "HSE06_gap_eV": 4.34}}, "notes_on_the_results": {"doubts": ["The rutile cell is partly rebuilt, since its framework has 1 bond that the ideal phase lacks.", "The α-PbO₂-type cell is partly rebuilt, since its framework has 1 bond that the ideal phase lacks."]}, "run_times": ["a search with the learned potential PET-MAD, 3 runs (48 atoms): 226 to 448 s each on 16 vCPUs (AMD EPYC, Intel Xeon).", "a search with the learned potential PET-MAD, 3 runs (48 atoms): 288 to 346 s each on 32 vCPUs (AMD EPYC, Intel Xeon).", "PBEsol relaxation in VASP, 17 runs (48 atoms): 142 to 1,198 s each on 32 vCPUs (AMD EPYC, Intel Xeon).", "PBEsol forces on displaced atoms in VASP, 24 runs (48 atoms): 1,273 to 3,022 s each on 32 vCPUs (AMD EPYC, Intel Xeon).", "r²SCAN+rVV10 relaxation in VASP, 4 runs (48 atoms): 540 to 1,850 s each on 32 vCPUs (AMD EPYC, Intel Xeon).", "PBEsol permittivity and Born charges by perturbation theory in VASP, 3 runs (48 atoms): 2,627 to 4,100 s each on 32 vCPUs (AMD EPYC, Intel Xeon).", "r²SCAN+rVV10 forces on displaced atoms in VASP, 16 runs (48 atoms): 680 to 2,023 s each on 32 vCPUs (AMD EPYC, Intel Xeon).", "r²SCAN+rVV10 relaxation under constant forces in VASP, 2 runs (48 atoms): 1,828 to 2,977 s each on 32 vCPUs (AMD EPYC, Intel Xeon).", "r²SCAN+rVV10 levels on a fine mesh in VASP (48 atoms): 995 s on 32 vCPUs (Intel Xeon).", "PBEsol relaxation under constant forces in VASP (48 atoms): 937 s on 32 vCPUs (AMD EPYC).", "PBEsol levels on a fine mesh in VASP, 4 runs (48 atoms): 789 to 1,136 s each on 32 vCPUs (AMD EPYC, Intel Xeon).", "LDA relaxation in VASP, 4 runs (48 atoms): 124 to 1,271 s each on 32 vCPUs (AMD EPYC, Intel Xeon).", "LDA forces on displaced atoms in VASP, 9 runs (48 atoms): 257 to 2,351 s each on 32 vCPUs (AMD EPYC, Intel Xeon).", "LDA permittivity and Born charges by perturbation theory in VASP (48 atoms): 2,629 s on 32 vCPUs (AMD EPYC).", "LDA relaxation under constant forces in VASP (48 atoms): 857 s on 32 vCPUs (AMD EPYC).", "LDA levels on a fine mesh in VASP (48 atoms): 1,048 s on 32 vCPUs (AMD EPYC).", "HSE06 single point in VASP, 3 runs (48 atoms): 4,496 to 5,125 s each on 32 vCPUs (AMD EPYC, Intel Xeon).", "dielectric-dependent hybrid single point in VASP (48 atoms): 2,135 s on 32 vCPUs (AMD EPYC)."]}